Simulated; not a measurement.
{"material": "amorphous Al₉₀Si₁₀ oxide", "nominal_atomic_percent": {"Al": 35.29, "O": 60.78, "Si": 3.92}, "how_its_cells_were_made": "The learned potential PET-MAD-S 1.6 cooled 6 melts of about 102 atoms (starting temperature 3100 to 3600 K) at 68 to 78 K/ps, with its pressure corrected to DFT's, to 45% of their starting temperature, and then to 300 K in a few ps. VASP, in r²SCAN+rVV10 without spin, then relaxed each glass's atoms and volume at 0 K. Springs kept the hot anions from pairing. So fast a quench leaves more disorder than a real glass has, and the composition may really crystallise or unmix.", "cell": "Number 2 of 6. One cell's values scatter about the glass's.", "atoms_in_the_cell": {"Al": 36, "O": 62, "Si": 4}, "structure": {"method": "A learned potential's quench, last relaxed in r²SCAN+rVV10 by our DFT code.", "cubic_cell_side_angstrom": 10.264, "positions_angstrom": {"Al": [[9.91, 3.96, 6.08], [7.37, 3.73, 0.57], [4.67, 4.98, 7.89], [3.6, 9.08, 1.22], [5.35, 7.96, 9.46], [9.49, 4.26, 8.76], [2.69, 8.01, 4.02], [3.94, 5.48, 4.62], [8.64, 6.49, 0.21], [0.99, 1.17, 5.57], [6.19, 5.59, 2.62], [7.15, 4.05, 7.52], [1.72, 7.79, 9.49], [2.21, 5.44, 7.05], [3.62, 5.93, 0.49], [0.74, 4.24, 1.11], [8.26, 3.42, 3.42], [3.48, 2.14, 4.88], [1.31, 0.08, 2.9], [8.35, 0.11, 3.46], [0.83, 5.26, 3.92], [8.12, 1.54, 5.98], [6.04, 2.66, 4.6], [2.06, 1.64, 0.53], [6.53, 7.76, 4.4], [9.18, 8.83, 5.74], [9.26, 1.47, 1.16], [5.13, 9.99, 3.4], [3.32, 0.1, 8.73], [2.08, 2.8, 7.94], [3.21, 3.99, 2.24], [1.5, 8.49, 6.85], [9.42, 7.92, 8.32], [5.33, 1.77, 7.66], [6.97, 7.04, 7.3], [4.57, 8.97, 6.47]], "O": [[4.26, 0.24, 7.25], [4.71, 1.3, 9.41], [0.58, 2.48, 0.74], [2.72, 7.47, 0.69], [2.06, 1.19, 4.1], [7.56, 6.63, 3.37], [4.53, 5.22, 1.85], [6.7, 9.12, 3.01], [6.25, 5.52, 7.17], [1.3, 8.75, 3.44], [3.5, 2.4, 1.3], [4.88, 1.4, 3.86], [8.76, 9.45, 7.87], [5.85, 7.95, 0.93], [9.11, 8.61, 3.85], [4.87, 2.44, 6.0], [3.0, 4.25, 8.14], [7.29, 5.44, 1.04], [9.97, 0.8, 2.75], [6.58, 4.05, 3.51], [9.81, 2.14, 5.94], [2.47, 6.26, 3.96], [2.28, 2.12, 6.34], [4.98, 0.21, 1.51], [1.11, 4.96, 5.74], [5.59, 8.12, 7.69], [3.72, 3.78, 4.01], [2.39, 4.7, 0.6], [7.93, 0.22, 1.65], [4.65, 6.21, 9.33], [0.58, 9.81, 5.96], [2.16, 0.05, 1.28], [10.26, 7.62, 9.79], [3.87, 8.8, 2.96], [8.61, 3.1, 1.7], [10.14, 6.3, 2.74], [7.91, 3.65, 9.17], [6.08, 2.68, 0.97], [1.94, 6.86, 7.99], [6.99, 9.51, 9.8], [1.43, 4.07, 2.75], [0.52, 3.53, 7.93], [4.03, 9.11, 9.72], [7.65, 1.82, 3.98], [2.25, 1.51, 9.08], [8.82, 4.81, 7.2], [9.84, 5.09, 0.03], [7.28, 3.08, 6.02], [1.87, 9.27, 8.43], [8.44, 7.91, 1.37], [2.98, 8.38, 5.81], [8.24, 10.23, 5.3], [8.93, 1.11, 9.72], [9.5, 4.26, 4.33], [3.83, 5.62, 6.34], [7.98, 6.96, 8.81], [10.15, 7.64, 6.75], [5.29, 6.45, 4.06], [5.45, 9.1, 5.01], [7.64, 7.69, 5.84], [5.57, 3.46, 8.22], [7.1, 1.09, 7.68]], "Si": [[4.92, 1.66, 0.73], [7.94, 0.22, 8.83], [8.94, 7.34, 2.89], [7.06, 9.09, 1.24]]}}, "density": {"method": "The volume that VASP's r²SCAN+rVV10 gave after the learned potential's quench.", "known_error": "It was 4% from the measured density (root mean square) in 45 oxide glasses and dense films.", "g_per_cm3": 3.19}, "thermal_conductivity": {"method": "Calculated by the harmonic theory of Allen and Feldman, in r²SCAN+rVV10 without spin, by our plane-wave PAW DFT code. That relaxed the cell's atoms again at its volume, to 0.003 eV/Å, and found its force constants by perturbation theory, at 500 eV and Γ. They were interpolated to 4×4×4 wavevectors, with the long-ranged forces of the Born charges. A mode's diffusivity sums its couplings to the others by the heat flux, and we gave that sum's delta function a Gaussian's standard deviation of 1.5 meV, which is four spacings of the lower half of the modes. The modes have Bose–Einstein statistics, and the structure is frozen at every temperature. Anharmonicity, the long free paths of sound waves, any electrons' heat and a film's interfaces are left out.", "known_error": "It usually reads low, and it failed its check on films. For about 55 bulk oxide glasses at room temperature, it gave a median 0.8 of the measured value, and 0.65 to 1.1 for eight in ten. About a quarter of those were measured as diffusivities, which we multiplied by our own heat capacities. For 19 oxide and nitride films the median was 0.8 too, but that range was 0.5 to 1.6, and it predicted the changes between one laboratory's films no better than assuming none. In–Zn and In–Ga–Zn oxides read 0.45 to 0.75, and no oxide of Hf or Zr could be checked. Other temperatures are nearly unchecked, and the cold values can be much lower still, as Si₃N₄'s was at 100 K.", "cautions": ["Some of these results are doubtful; see the notes after them."], "at_300_k_w_per_m_k": 1.53, "along_x_y_and_z_at_300_k_w_per_m_k": [1.63, 1.45, 1.52], "by_temperature_w_per_m_k": {"100 K": 0.563, "150 K": 0.913, "200 K": 1.18, "250 K": 1.39, "300 K": 1.53, "400 K": 1.73, "500 K": 1.84, "600 K": 1.9}, "notes_on_the_results": {"cautions": ["In this cell, halving or doubling the Gaussian changes the value at 100 K by 13%."]}}, "dielectric_response": {"method": "Perturbation theory in r²SCAN+rVV10 by our DFT code, on a shifted 2×2×2 mesh, with the ions' part from the harmonic modes at Γ. One soft mode can dominate that part in a cell.", "known_error": "These weren't themselves checked against measurements. In 356 oxide cells both constants were a median 2% above those of a method in VASP, whose static constant erred by about 25% against measured oxides. That one was 1.6 to 1.8 times too high for five of nine films with much La or Zr, and only 0.4 to 0.6 of the four highest measured constants, those of Nb₂O₅, SrTa₂O₆, LaLuO₃ and a bismuth borate.", "electronic_dielectric_constant": 2.82, "static_dielectric_constant": 7.94, "mean_born_charges_e": {"Al": 2.78, "O": -1.83, "Si": 3.33}}, "run_times": ["r²SCAN+rVV10 relaxation, perturbation theory with a field and Allen–Feldman sums in our DFT code (102 atoms): 317 s on 16 vCPUs (AMD EPYC)."]}